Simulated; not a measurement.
{"formula": "Cu2Cr3TiS8", "space_group": "R-3m", "property": "lattice thermal conductivity", "of": {"temperature_K": 300}, "method": {"name": "the phonons' Boltzmann equation with three-phonon, four-phonon and isotope scattering but none by electrons or spins, and wave-like tunnelling between branches, on forces from r²SCAN", "program": "The DFT code, phono3py 4.13 and FourPhonon 1.3, with our own scripts for the force constants", "known_error": "In our test on six metals, against the lattice's part in published calculations that have the electrons' scattering, three came within 15% and three were about 2 to 4 times too high, and four carbides and nitrides that we checked for their high values were 4 to 9 times too high."}, "notes": ["The crystal is taken as perfectly ordered, and any mixing of its elements on one kind of site, as in a solid solution, would usually lower the conductivity, and greatly if their masses differ widely.", "The conductivity is a mean over directions, for the perfect lattice as it is at 0 K, whether or not that survives to this temperature.", "The force constants were fitted to the forces in 86 randomly displaced supercells, without the long-range forces of Born charges, which need a gap.", "The forces are those of the ferromagnetic state that was calculated, at 0 K. Heat that the spins carry is left out, and so is their scattering of phonons. That scattering would lower the lattice's part, above all where the spins are disordered.", "In r²SCAN the crystal has no gap, or one of under 0.1 eV. Heat that electrons carry, which is most of a good metal's, is left out, and so is their scattering of phonons. In our test, InAs, InSb and black phosphorus, whose calculated gaps are under 0.1 eV, came within 13% of their measured conductivities. Cu, TiC and θ-TaN came within 15% of the lattice's part in published calculations that have that scattering, but W was 4 times as high. Al was about 2 to 3.5 times as high as published even without it. TiN, HfN, TaC and NbC, which were checked for their high values, were 4 to 9 times as high as published lattice parts.", "The strongest bonds set the cubic forces' share, which says little of a loosely held atom.", "The carriers' medians are weighted by the heat that each mode carries, and that of the free path needn't be the product of the other two. These medians follow whichever modes still carry the heat, so more scattering can raise them.", "Branches are counted from the lowest at each wavevector.", "The phonons' mesh has 729 wavevectors, and a listed mode's share of the heat is that of all its equivalent wavevectors together. The modes nearest Γ also stand for the longer waves that the mesh misses, so their shares, and those of the lowest frequencies, depend on the mesh.", "Tunnelling between branches is in the conductivity, and is left out of the shares of the heat and of the medians.", "An element's sites are numbered in the order in which the structure lists them.", "The heat capacity and the diffusivity too are the vibrations' alone.", "The supercells' electrons are smeared by 0.2 eV, which weakens any anomaly that comes from the Fermi surface.", "Wavevectors q are in the reciprocal axes of the conventional cell.", "The remaining notes are on the crystal's structure and ground state.", "Without a U, r²SCAN can turn an insulating sulfide or selenide with moments into a metal, as r²SCAN did GaV₄S₈ in our tests, though most such metals had no gap in HSE06 either.", "r²SCAN can give a metal moments that are too large, or that the real one lacks, and can choose the wrong order."], "caution": "Some of these results are doubtful; see the notes after them.", "structure": {"cell": {"a": 7.054, "c": 16.823}, "sites": [["Cu", "6c", 0, 0, 0.3755], ["Cr", "9d", 0.5, 0, 0.5], ["Ti", "3a", 0, 0, 0], ["S", "6c", 0, 0, 0.2418], ["S", "18h", 0.159, 0.841, 0.0864]], "relaxed_in": "r²SCAN", "starting_structure": "a calculated one, made by putting other elements into a structure from the Materials Project or the Crystallography Open Database and relaxing it with the learned potential PET-OMat"}, "values": {"conductivity_W_per_m_K": 9.4, "conductivity_by_axis_W_per_m_K": {"a": 9.9, "b": 9.9, "c": 8.4}, "isotopically_pure_conductivity_W_per_m_K": 9.4, "conductivity_in_100_nm_grains_W_per_m_K": 4.0, "conductivity_by_axis_within_one_100_nm_grain_W_per_m_K": {"a": 4.2, "b": 4.2, "c": 3.8}, "frequency_below_which_heat_is_carried_in_100_nm_grains_cm-1": {"50%": 67, "90%": 158}, "percent_of_heat_by_the_lowest_three_branches_in_100_nm_grains": 68, "lattice_thermal_diffusivity_mm2_per_s": 4.4, "isochoric_heat_capacity_MJ_per_m3_K": 2.13, "heat_carriers": {"median_free_path_nm": 190, "median_speed_km_per_s": 3.1, "median_lifetime_ps": 43, "percent_of_heat_capacity_that_carries_half_the_heat": 0.33}, "frequency_below_which_heat_is_carried_cm-1": {"50%": 43, "90%": 112}, "percent_of_heat_by_frequency_cm-1": {"0 to 20": 12, "20 to 40": 35, "40 to 60": 21, "60 to 80": 12, "80 to 100": 6, "100 to 120": 4, "120 to 140": 2, "140 to 160": 2, "over 160": 4}, "percent_of_heat_by_branch": {"1": 25, "2": 35, "3": 26, "4": 3, "5": 1, "6": 1, "7 to 42": 9}, "modes_that_carry_the_most_heat": [{"branch": 3, "at": "q = (1/9, 0, 0)", "equivalent_wavevectors": 6, "frequency_cm-1": 38, "speed_km_per_s": 6.2, "lifetime_ps": 92, "percent_of_heat": 9.0}, {"branch": 2, "at": "q = (1/9, 0, 0)", "equivalent_wavevectors": 6, "frequency_cm-1": 19, "speed_km_per_s": 3.1, "lifetime_ps": 280, "percent_of_heat": 7.3}, {"branch": 1, "at": "q = (1/9, 0, 0)", "equivalent_wavevectors": 6, "frequency_cm-1": 19, "speed_km_per_s": 3.1, "lifetime_ps": 200, "percent_of_heat": 4.9}, {"branch": 2, "at": "q = (0, 1/9, 1/3)", "equivalent_wavevectors": 6, "frequency_cm-1": 29, "speed_km_per_s": 3.1, "lifetime_ps": 150, "percent_of_heat": 3.7}, {"branch": 3, "at": "q = (1/9, 0, 1/3)", "equivalent_wavevectors": 6, "frequency_cm-1": 54, "speed_km_per_s": 5.8, "lifetime_ps": 43, "percent_of_heat": 3.5}, {"branch": 3, "at": "q = (0, 1/9, 1/3)", "equivalent_wavevectors": 6, "frequency_cm-1": 53, "speed_km_per_s": 5.7, "lifetime_ps": 37, "percent_of_heat": 3.0}, {"branch": 3, "at": "q = (0, 0, 1/3)", "equivalent_wavevectors": 2, "frequency_cm-1": 39, "speed_km_per_s": 5.8, "lifetime_ps": 73, "percent_of_heat": 2.7}, {"branch": 2, "at": "q = (1/9, 1/9, 0)", "equivalent_wavevectors": 6, "frequency_cm-1": 34, "speed_km_per_s": 3.2, "lifetime_ps": 120, "percent_of_heat": 2.6}], "heat_capacity_weighted_anharmonic_linewidth_percent_of_frequency": 1.9, "cubic_forces_at_classical_thermal_displacements_percent_of_harmonic": 19, "four_phonon_percent_of_heat_carrying_phonons_scattering": 10, "tunnelling_percent_of_conductivity": 3}, "ground_state": {"method": "r²SCAN", "program": "dft", "energy_above_hull_meV_per_atom": 2, "magnetic_order": "ferromagnetic"}, "notes_on_the_results": {"notes": ["Its phonons live so long that scattering by electrons, which is left out, may well dominate. So the conductivity may be several times too high, and fall too fast with temperature.", "The conductivity would be 11% higher without four-phonon scattering, and unchanged in the relaxation-time approximation.", "Our own correction for the longest sound waves, which phono3py's mesh samples poorly, gives 18% of the conductivity.", "The grains' walls are taken to scatter every phonon. The conductivity in grains includes 0.24 W/(m K) of tunnelling, which was calculated again with the walls' scattering added to the modes' widths. The values by axis within one grain include tunnelling.", "By the fitted force constants, the lowest optical mode at Γ is 101 cm⁻¹, moving the atoms mostly along c, with 54% of its kinetic energy on Ti, 28% on Cu and 15% on S (12% on S2); and the lowest mode of the waves that double the cell, at q = (1/2, 0, 1/2), is 69 cm⁻¹, moving the atoms mostly along c, with 38% of its kinetic energy on Ti, 36% on S (33% on S2) and 17% on Cr. A mode can be low because its atoms are heavy, so these shares needn't show which atom is held most loosely.", "A separate calculation of its harmonic spectrum, by frozen waves, found no imaginary mode at its own wavevectors."]}, "run_times": {"this_property": ["Drawing of randomly displaced supercells: 2 s on 4 vCPUs (AMD EPYC).", "r²SCAN single point, 90 runs (spin-polarised): from 29 s (42 atoms, 24 k-points) to 2.8 min (70 atoms, 40 k-points) on 16 vCPUs, summing to 99 min.", "phono3py and FourPhonon, phonon Boltzmann transport with three-phonon scattering and randomly sampled four-phonon processes, after a fit of force constants to given forces (14 atoms, 729 three-phonon q-points): 5.8 min on 16 vCPUs (AMD EPYC).", "Together these used 28 vCPU-hours."]}}